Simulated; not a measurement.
{"formula": "AlRuO4", "space_group": "P2_1/c", "property": "phonon spectrum", "method": {"name": "harmonic phonons by finite displacements in r²SCAN", "program": "The DFT code for the forces and phonopy 4.13 for the interpolation, with our own scripts for the force constants and sums", "known_error": "In our tests of r²SCAN on magnetic insulators, mostly with a U, the highest optical frequency at Γ, without any longitudinal shift, was typically 1% from the measured one and at worst 35% (17 crystals), and the entropy, which lacks the spins' part, up to 22% too low (4)."}, "notes": ["The force constants are from frozen waves at 8 distinct wavevectors, on a superlattice that is at least 8 Å across.", "The LO–TO splitting is from Born charges and ε∞ found by perturbation theory with PBEsol+U, on the crystal as relaxed in PBEsol+U, with a U of 3.5 eV on Ru, so the longitudinal modes and the highest frequency are less sure than the rest.", "On a superlattice under 10 Å across the displacements may be off by 5% or more, since it has few of the long waves on which they rest.", "The sums over the modes are given whether or not the crystal survives to each temperature, and leave out anharmonicity, thermal expansion and the spins' part.", "An instability between the calculated wavevectors could be missed, as could a weak one to a uniform strain.", "The Debye temperature is that of a Debye spectrum with the same mean frequency, and can lie far from the usual one, which rests on the sound waves.", "The dispersion's lines are in the reciprocal axes of the conventional cell, and run from Γ up to the wave that doubles the primitive cell. A point with * is interpolated, which is least sure for the lowest branches, and can make a real mode imaginary. At ζ = 0 the longitudinal modes have their shift for that direction. On a superlattice under 10 Å across, a low mode with * can be off by half or more, as one was in our test of HfVGe.", "Wavevectors q are in the reciprocal axes of the conventional cell.", "The remaining notes are on the crystal's structure and ground state.", "r²SCAN can choose the wrong magnetic order, or give one to a crystal that really has none."], "caution": "The crystal's structure or ground state is in some doubt; see the notes after the results.", "structure": {"cell": {"a": 5.343, "b": 4.494, "c": 5.358, "beta": 114.04}, "sites": [["Al", "2a", 0, 0, 0], ["Ru", "2d", 0.5, 0, 0.5], ["O", "4e", 0.1496, 0.1974, 0.3457], ["O", "4e", 0.3424, 0.692, 0.6477]], "relaxed_in": "r²SCAN", "starting_structure": "a calculated one from the Alexandria database"}, "values": {"has_imaginary_modes": false, "highest_frequency_cm-1": 799, "optical_frequencies_at_gamma_cm-1": [155, 176, 204, 218, 229, 268, 322, 323, 331, 333, 363, 366, 382, 383, 444, 445, 464, 467, 471, 498, 532, 550, 567, 570, 576, 619, 647, 648, 680, 685, 692, 717, 798], "frequencies_at_zone_boundary_cm-1": {"q = (1/2, 0, 0)": [115, 132, 197, 218, 225, 228, 231, 255, 308, 320, 344, 350, 355, 363, 372, 375, 404, 406, 428, 428, 444, 485, 503, 507, 527, 538, 599, 605, 625, 645, 652, 710, 729, 736, 739, 786], "q = (1/2, 1/2, 1/2)": [129, 129, 158, 158, 203, 203, 249, 249, 310, 310, 328, 328, 333, 333, 348, 348, 386, 386, 458, 458, 481, 481, 515, 515, 552, 552, 570, 570, 650, 650, 671, 671, 687, 687, 774, 774], "q = (0, 0, 1/2)": [145, 145, 160, 160, 239, 239, 255, 255, 303, 303, 330, 330, 337, 337, 375, 375, 409, 409, 434, 434, 493, 493, 504, 504, 562, 562, 584, 584, 619, 619, 688, 688, 714, 714, 774, 774], "q = (0, 1/2, 1/2)": [149, 149, 197, 197, 242, 242, 272, 272, 283, 283, 330, 330, 336, 336, 399, 399, 406, 406, 425, 425, 472, 472, 510, 510, 526, 526, 599, 599, 616, 616, 659, 659, 718, 718, 777, 777], "q = (1/2, 0, 1/2)": [164, 164, 189, 189, 217, 217, 260, 260, 294, 294, 339, 339, 344, 344, 357, 357, 429, 429, 449, 449, 477, 477, 506, 506, 545, 545, 572, 572, 606, 606, 689, 689, 729, 729, 781, 781], "q = (0, 1/2, 0)": [164, 164, 169, 169, 202, 202, 266, 266, 295, 295, 323, 323, 334, 334, 345, 345, 429, 429, 447, 447, 475, 475, 514, 514, 546, 546, 580, 580, 607, 607, 677, 677, 732, 732, 785, 785], "q = (1/2, 1/2, 0)": [166, 166, 188, 188, 218, 218, 254, 254, 299, 299, 320, 320, 338, 338, 376, 376, 394, 394, 431, 431, 500, 500, 514, 514, 559, 559, 578, 578, 627, 627, 670, 670, 722, 722, 773, 773]}, "dispersion_cm-1": {"(ζ, 0, 0)": {"ζ = 0": [0, 0, 0, 155, 176, 212, 229, 231, 268, 322, 323, 331, 356, 363, 382, 382, 395, 444, 445, 464, 471, 477, 532, 550, 557, 567, 576, 587, 647, 648, 675, 680, 692, 717, 734, 798], "ζ = 1/4*": [75, 87, 152, 187, 208, 212, 234, 241, 278, 313, 329, 351, 359, 365, 376, 378, 387, 438, 443, 447, 450, 474, 515, 538, 543, 551, 587, 604, 618, 658, 663, 695, 712, 727, 737, 793], "ζ = 1/2": [115, 132, 197, 218, 225, 228, 231, 255, 308, 320, 344, 350, 355, 363, 372, 375, 404, 406, 428, 428, 444, 485, 503, 507, 527, 538, 599, 605, 625, 645, 652, 710, 729, 736, 739, 786]}, "(0, ζ, 0)": {"ζ = 0": [0, 0, 0, 155, 177, 204, 218, 233, 269, 322, 323, 333, 348, 366, 372, 383, 426, 444, 445, 464, 467, 471, 498, 532, 567, 570, 570, 578, 619, 648, 673, 685, 692, 717, 745, 798], "ζ = 1/4*": [91, 112, 133, 175, 200, 201, 225, 247, 272, 313, 325, 337, 342, 352, 355, 372, 428, 433, 442, 462, 469, 476, 496, 533, 556, 559, 576, 578, 618, 635, 639, 699, 711, 730, 759, 798], "ζ = 1/2": [164, 164, 169, 169, 202, 202, 266, 266, 295, 295, 323, 323, 334, 334, 345, 345, 429, 429, 447, 447, 475, 475, 514, 514, 546, 546, 580, 580, 607, 607, 677, 677, 732, 732, 785, 785]}, "(0, 0, ζ)": {"ζ = 0": [0, 0, 0, 155, 176, 206, 229, 230, 268, 322, 323, 331, 333, 363, 367, 382, 390, 444, 445, 464, 471, 483, 532, 547, 550, 567, 576, 589, 647, 648, 655, 680, 692, 717, 748, 798], "ζ = 1/4*": [82, 91, 151, 176, 183, 205, 245, 251, 276, 316, 318, 331, 344, 359, 375, 378, 384, 431, 445, 464, 466, 476, 526, 533, 547, 572, 583, 587, 614, 642, 672, 694, 697, 717, 755, 792], "ζ = 1/2": [145, 145, 160, 160, 239, 239, 255, 255, 303, 303, 330, 330, 337, 337, 375, 375, 409, 409, 434, 434, 493, 493, 504, 504, 562, 562, 584, 584, 619, 619, 688, 688, 714, 714, 774, 774]}}, "density_of_states": {"bin_width_cm-1": 40, "percent_of_modes": [0, 0, 1, 4, 6, 6, 6, 5, 12, 6, 7, 6, 6, 7, 6, 5, 4, 5, 3, 5]}, "mean_frequency_cm-1": 438, "mean_frequency_by_element_cm-1": {"Al": 376, "Ru": 270, "O": 496}, "debye_temperature_of_the_mean_frequency_K": 841, "widest_gap_cm-1": 0, "zero_point_energy_meV_per_atom": 81.5, "vibrational_free_energy_meV_per_atom": {"50 K": 81, "100 K": 81, "200 K": 76, "298 K": 65, "600 K": -1, "1000 K": -142}, "vibrational_entropy_J_per_K_mol_atoms": {"50 K": 0.3, "100 K": 1.9, "200 K": 7.6, "298 K": 13.5, "600 K": 27.7, "1000 K": 39.6}, "isochoric_heat_capacity_J_per_K_mol_atoms": {"50 K": 0.9, "100 K": 4.5, "200 K": 12.3, "298 K": 17.2, "600 K": 22.5, "1000 K": 24.0}, "isochoric_specific_heat_at_298_K_J_per_g_K": 0.538, "mean_on_site_force_constant_N_per_m": {"Al": 253, "Ru": 571, "O": 260}, "rms_displacement_along_one_axis_at_298_K_Å": {"Al": 0.061, "Ru": 0.047, "O": 0.065}, "rms_displacement_along_one_axis_at_0_K_Å": {"Al": 0.044, "Ru": 0.028, "O": 0.05}, "rms_displacement_by_axis_at_298_K_Å": {"Al": {"a": 0.059, "b": 0.065, "c": 0.062}, "Ru": {"a": 0.048, "b": 0.048, "c": 0.047}, "O": {"a": 0.065, "b": 0.067, "c": 0.065}}}, "ground_state": {"method": "r²SCAN", "program": "dft", "energy_above_hull_meV_per_atom": 7, "magnetic_order": "antiferromagnetic"}, "notes_on_the_results": {"notes": ["The optical frequencies at Γ are without the shift of the longitudinal modes, which takes none above the highest.", "The zone's boundary is listed only where a wave doubles the cell. The softest mode there has 82% of its kinetic energy on Ru and 18% on O, and moves the atoms mostly along c. Ru moves furthest.", "The spectrum has no gap wider than 6 cm⁻¹.", "The forces are those of its calculated antiferromagnetic order at 0 K.", "The remaining notes are on the crystal's structure and ground state.", "The crystal lies 7 meV per atom above another structure of this formula, one from our own calculations in space group I4_1md.", "Without a U, the gap in r²SCAN of a compound with moments on an open d shell can be several times too narrow.", "The ground state leaves out spin–orbit coupling, which is strong on Ru, and can change or remove the moments, and with them the order and any gap."]}, "run_times": {"this_property": ["r²SCAN single point, 92 runs (spin-polarised): from 25 s (24 atoms, 256 k-points) to 2.6 min (48 atoms, 128 k-points) on 16 vCPUs (AMD EPYC), summing to 1.7 h.", "PBEsol+U single point (24 atoms, 50 k-points, spin-polarised): 12 s on 4 vCPUs (AMD EPYC).", "PBEsol+U single point, 2 runs (24 atoms, spin-polarised): 14 s (192 k-points) and 14 s (180 k-points) on 16 vCPUs (AMD EPYC).", "PBEsol+U relaxation (24 atoms, 105 k-points, spin-polarised, 5 steps): 13 s on 16 vCPUs (AMD EPYC).", "PBEsol+U single point with band energies, 2 runs (24 atoms, 180 k-points, spin-polarised): 17 s (bands at 44 k-points) and 21 s (bands at 181 k-points) on 16 vCPUs (AMD EPYC).", "PBEsol+U DFPT permittivity and Born charges with their ground state (24 atoms, 180 k-points, 720-point k-mesh for the field's response in a reduced basis, spin-polarised): 8.2 min on 32 vCPUs (AMD EPYC).", "phonopy, phonon spectrum and thermal properties from given force constants (12 atoms): 4 s on 4 vCPUs (AMD EPYC).", "phonopy, phonon density of states from given force constants (12 atoms): 3 s on 4 vCPUs (AMD EPYC).", "phonopy, phonon dispersion from given force constants (12 atoms): 1 s on 4 vCPUs (AMD EPYC).", "Together these used 31 vCPU-hours."]}}